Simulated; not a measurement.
{"formula": "C2H4K2N8O2", "space_group": "P2_1/c", "property": "electric field gradients and quadrupole couplings", "method": {"name": "r²SCAN+rVV10", "program": "dft", "known_error": "In our tests on 74 crystals, 83 quadrupole couplings of various elements lay typically 10% from the measured ones, and within 25% four times in five, though small ones can be far off."}, "notes": ["The gradients are for atoms at rest. Vzz is the tensor's principal value of largest size. A coupling is the size of eQVzz/h, for the isotope's tabulated quadrupole moment Q (Stone, IAEA, INDC(NDS)-0833, 2021). A site's number counts its element's sites in the structure's order.", "Our tests had no ²H, and no ¹⁴N in a molecule. Where water or a CH₃, NH₃ or NH₄ group turns, a measured coupling is an average, and can be far smaller.", "The remaining notes are on the crystal's structure and ground state.", "The gap in r²SCAN+rVV10 is typically 20 to 30% too narrow, by our tests."], "caution": "Some of these results are doubtful; see the notes after them.", "structure": {"cell": {"a": 3.773, "b": 11.276, "c": 9.631, "beta": 92.49}, "sites": [["K", "4e", 0.2409, 0.0961, 0.1674], ["C", "4e", 0.0831, 0.5574, 0.9948], ["O", "4e", 0.2755, 0.0802, 0.8749], ["N", "4e", 0.1129, 0.6171, 0.8758], ["N", "4e", 0.2267, 0.6176, 0.1031], ["N", "4e", 0.2798, 0.7175, 0.9124], ["N", "4e", 0.3458, 0.7174, 0.0474], ["H", "4e", 0.1391, 0.0989, 0.7881], ["H", "4e", 0.4229, 0.1515, 0.8904]], "relaxed_in": "r²SCAN+rVV10", "starting_structure": "a calculated one from the Materials Cloud three-dimensional crystals database, as copied in the data set Massive Atomic Diversity"}, "values": {"sites": {"K": {"Vzz_1e21_V_per_m2": -0.88, "asymmetry": 0.45, "isotope": "39K", "quadrupole_coupling_size_MHz": 1.29, "highest_NQR_line_MHz": 0.665}, "C": {"Vzz_1e21_V_per_m2": 1.19, "asymmetry": 0.9}, "O": {"Vzz_1e21_V_per_m2": -13.0, "asymmetry": 0.76, "isotope": "17O", "quadrupole_coupling_size_MHz": 8.08, "highest_NQR_line_MHz": 2.22}, "N1": {"Vzz_1e21_V_per_m2": -7.73, "asymmetry": 0.51, "Vzz_axis": "at 41° to its shortest bond (to C)", "isotope": "14N", "quadrupole_coupling_size_MHz": 3.82, "highest_NQR_line_MHz": 3.36}, "N2": {"Vzz_1e21_V_per_m2": -8.18, "asymmetry": 0.47, "Vzz_axis": "at 64° to its shortest bond (to N)", "isotope": "14N", "quadrupole_coupling_size_MHz": 4.04, "highest_NQR_line_MHz": 3.51}, "N3": {"Vzz_1e21_V_per_m2": -8.58, "asymmetry": 0.56, "Vzz_axis": "at 53° to its shortest bond (to N)", "isotope": "14N", "quadrupole_coupling_size_MHz": 4.24, "highest_NQR_line_MHz": 3.78}, "N4": {"Vzz_1e21_V_per_m2": -8.36, "asymmetry": 0.55, "Vzz_axis": "at 54° to its shortest bond (to N)", "isotope": "14N", "quadrupole_coupling_size_MHz": 4.13, "highest_NQR_line_MHz": 3.67}, "H1": {"Vzz_1e21_V_per_m2": 3.2, "asymmetry": 0.17, "isotope": "2H", "quadrupole_coupling_size_MHz": 0.221, "highest_NQR_line_MHz": 0.175}, "H2": {"Vzz_1e21_V_per_m2": 3.2, "asymmetry": 0.15, "isotope": "2H", "quadrupole_coupling_size_MHz": 0.221, "highest_NQR_line_MHz": 0.174}}}, "ground_state": {"method": "r²SCAN+rVV10", "program": "dft", "energy_above_hull_meV_per_atom": 174, "magnetic_order": "none"}, "notes_on_the_results": {"notes": ["By Löwdin's projections, N2's p orbital along the axis of Vzz holds 1.55 electrons, and the two across it 1.14 each on average; N3's p orbital along the axis of Vzz holds 1.49 electrons, and the two across it 1.08 each on average; N4's p orbital along the axis of Vzz holds 1.46 electrons, and the two across it 1.09 each on average. These counts move charge from anions to cations, so they compare only between sites with like neighbours, and to about 0.03 electron. In our tests such counts followed large changes of a gradient, but not always those of about 10%.", "Where the asymmetry is near 1, Vzz's sign and axis say little."]}, "run_times": {"this_property": ["r²SCAN+rVV10 single point with electric field gradients (36 atoms, 96 k-points): 15 s on 16 vCPUs (AMD EPYC).", "r²SCAN+rVV10 single point (36 atoms, 96 k-points): 24 s on 16 vCPUs (AMD EPYC).", "Together these used 10 vCPU-minutes."]}}